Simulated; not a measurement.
{"formula": "Ni2TiO4", "space_group": "Fd-3m", "property": "effective masses", "method": {"name": "r²SCAN+U without spin–orbit coupling or phonons, as the bare bands' conductivity masses, averaged over each edge's carriers at 300 K", "program": "The DFT code and BoltzTraP2 26.3.1", "known_error": "We have no test on magnets, whose masses depend strongly on the functional and the U."}, "notes": ["The distance to the next band is the least at one k-point, among the states within 0.1 eV of the edge.", "A density-of-states mass is that of one band with both spins which would hold as many carriers.", "The moments are held in their order, which a real crystal may have lost at 300 K. Another order, even of nearly the same energy, can halve or double a heavy mass.", "These masses can depend strongly on the U, and with the same U two codes differed by a quarter in one of our tests. Real carriers in such a crystal may hop as small polarons, which are left out.", "The remaining notes are on the crystal's structure and ground state.", "In our tests on oxides of divalent Mn or Ni, the gap in r²SCAN with a U was mostly too narrow, by up to 1.8 eV.", "r²SCAN+U can choose the wrong magnetic order, or give one to a crystal that really has none."], "caution": "Some of these results are doubtful; see the notes after them.", "structure": {"origin_choice": 2, "cell": {"a": 8.352}, "sites": [["Ni", "16c", 0, 0, 0], ["Ti", "8b", 0.375, 0.375, 0.375], ["O", "32e", 0.2477, 0.2477, 0.2477]], "relaxed_in": "r²SCAN+U (U = 2.4 eV on Ni and 1.4 eV on Ti)", "starting_structure": "a calculated one from the Alexandria database"}, "values": {"electron_mass_mₑ": 2.5, "electron_density_of_states_mass_mₑ": 2.4, "effective_density_of_conduction_states_at_300_K_per_cm3": 9.5e+19, "conduction_bottom_at": "Γ", "distance_to_the_next_conduction_band_of_its_spin_eV": 0.0, "distance_to_the_conduction_bottom_of_the_other_spin_eV": 0.66, "hole_mass_mₑ": 1.8, "hole_density_of_states_mass_mₑ": 2.2, "effective_density_of_valence_states_at_300_K_per_cm3": 8e+19, "valence_top_at": "Γ", "distance_to_the_next_valence_band_of_its_spin_eV": 0.0, "distance_to_the_valence_top_of_the_other_spin_eV": 0.77}, "ground_state": {"method": "r²SCAN+U", "program": "dft", "energy_above_hull_meV_per_atom": 3, "magnetic_order": "ferromagnetic"}, "notes_on_the_results": {"notes": ["Two bands of one spin meet at the conduction bottom.", "Three bands of one spin meet at the valence top."]}, "run_times": {"this_property": ["r²SCAN+U single point with band energies (14 atoms, 432 k-points, bands at 20 k-points, spin-polarised): 56 s on 4 vCPUs (Intel Xeon).", "r²SCAN+U single point with band energies, 4 runs (14 atoms, 432 k-points, spin-polarised): from 10 s (bands at 80 k-points) to 37 s (bands at 320 k-points) on 16 vCPUs (AMD EPYC), summing to 91 s.", "BoltzTraP2, band interpolation and Boltzmann transport (14 atoms, 7 bands, 105 irreducible k-points): 6 s on 4 vCPUs (AMD EPYC).", "Together these used 28 vCPU-minutes."]}}